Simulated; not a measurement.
{"formula": "CsFeO2", "space_group": "Fd-3m", "property": "dielectric response", "method": {"name": "r²SCAN+U (U = 2.5 eV on Fe) finite displacements for the vibrations and the Born charges, by forces and Berry phases, and HSE06 perturbation theory for the electronic permittivity, at 0 K, in its magnetic order", "program": "dft", "known_error": "In our tests of this method on magnetic insulators in which HSE06 gave a value, most of them with a U, the electronic permittivity was typically 5% from the measured one (12 crystals, whose mean errors reached 10%), and the static one typically 7% (15, many measured at room temperature, whose mean errors reached 21%)."}, "notes": ["Perturbation theory here doesn't take r²SCAN with spin, so the electronic permittivity is HSE06's, on the same structure.", "The indices and the reflectance, at normal incidence, hold well below the gap and above the vibrations, and the polarisability is by Clausius and Mossotti's relation.", "Tensors have x along a and y in the plane of a and b, and a Born tensor is that of the atom at its site's listed position, with a row for each direction of the field.", "The listed frequencies are harmonic, at Γ and transverse, with each degenerate set given once, and a negative one is imaginary. Stability away from Γ wasn't calculated.", "The remaining notes are on the crystal's structure and ground state.", "A real form can lie above another if it is made at high pressure or temperature. DFT can also misrank two forms, as r²SCAN puts rutile above anatase, and hcp Co above bcc.", "In our tests on oxides, the gap in r²SCAN with a U missed measured ones by 0.5 eV on average, and was about as often too wide as too narrow.", "r²SCAN+U can choose the wrong magnetic order, or give one to a crystal that really has none."], "structure": {"origin_choice": 2, "cell": {"a": 8.538}, "sites": [["Cs", "8a", 0.125, 0.125, 0.125], ["Fe", "8b", 0.375, 0.375, 0.375], ["O", "16d", 0.5, 0.5, 0.5]], "relaxed_in": "r²SCAN+U (U = 2.5 eV on Fe)", "starting_structure": "a calculated one from the Materials Project"}, "values": {"static_permittivity": null, "electronic_permittivity": 3.72, "ionic_permittivity": null, "refractive_index": 1.93, "principal_refractive_indices": [1.928, 1.928, 1.928], "birefringence": 0.0, "reflectance_below_the_gap": 0.1, "electronic_polarisability_Å3_per_formula_unit": 8.83, "static_permittivity_tensor": null, "electronic_permittivity_tensor": [[3.72, 0, 0], [0, 3.72, 0], [0, 0, 3.72]], "born_charges_e": [{"site": "Cs", "mean": 1.36}, {"site": "Fe", "mean": 3.0}, {"site": "O", "mean": -2.18, "tensor": [[-2.18, -0.88, -0.88], [-0.88, -2.18, -0.88], [-0.88, -0.88, -2.18]]}], "infrared_active_frequencies_cm-1": [30, 258, 726], "permittivity_that_each_adds": null, "other_optical_frequencies_cm-1": [-126, 74, 235, 357, 845], "highest_polar_longitudinal_frequency_cm-1": 815}, "ground_state": {"method": "r²SCAN+U", "program": "dft", "energy_above_hull_meV_per_atom": 23, "magnetic_order": "antiferromagnetic"}, "notes_on_the_results": {"notes": ["The static permittivity is too unsure to count as a result. A vibration at Γ is imaginary, at 126i cm⁻¹, so in r²SCAN+U the crystal would distort, unless zero-point motion or heat holds it. The ions' response holds only at a minimum. Moving the atoms along the vibration at 126i cm⁻¹ would lower the space group to I-42d, R32 or Ima2, or further, depending on how its components are combined. As calculated, the static permittivity would be 45.3.", "The lowest optical vibration's kinetic energy is 100% O, and the highest one's 100% O.", "The structure's symmetry forbids piezoelectricity.", "For comparison, the crystal was relaxed again and calculated wholly in PBEsol, with a U of 3.5 eV on Fe. Its volume there is 1.6% smaller. Its gap on the k-mesh is then 3.22 eV. That gives a mean electronic permittivity of 4.55 and no firm static one, with the lowest vibration at 138i cm⁻¹. That relaxation, and any run in PBEsol with phonons or Berry phases, count in this record's times, but not in its values.", "The remaining notes are on the crystal's structure and ground state.", "The crystal lies 23 meV per atom above another structure of this formula, one from the Materials Project in space group Pbca."]}, "run_times": {"this_property": ["r²SCAN+U finite-difference Γ-point phonons with their ground state (8 atoms, 4×4×4 k-mesh, spin-polarised): 32 s on 16 vCPUs (Intel Xeon).", "r²SCAN+U single point with Berry-phase polarisation, 4 runs (8 atoms, 4×4×4 k-mesh, spin-polarised): 15 to 27 s each on 4 vCPUs (Intel Xeon), summing to 88 s.", "HSE06 single point (8 atoms, 16 k-points, spin-polarised): 17 s on 16 vCPUs (Intel Xeon).", "HSE06 DFPT permittivity and Born charges with their ground state (8 atoms, 16 k-points, further k-points of its own for the field's response, spin-polarised): 1.8 min on 16 vCPUs (Intel Xeon).", "PBEsol+U single point, 2 runs (8 atoms, spin-polarised): 5 s (6×6×6 k-mesh) and 9 s (4×4×4 k-mesh) on 4 vCPUs.", "PBEsol+U relaxation (8 atoms, 4×4×4 k-mesh, spin-polarised, 4 steps): 7 s on 4 vCPUs (AMD EPYC 9R45).", "PBEsol+U single point with band energies, 2 runs (8 atoms, 6×6×6 k-mesh, spin-polarised): 9 s (bands at 33 k-points) and 12 s (bands at 23 k-points) on 4 vCPUs (Intel Xeon 6975P-C).", "PBEsol+U DFPT Γ-point phonons, permittivity and Born charges with their ground state (8 atoms, 4×4×4 k-mesh, further k-points of its own for the field's response, spin-polarised): 1.9 min on 4 vCPUs (Intel Xeon).", "Together these used 58 vCPU-minutes."]}}